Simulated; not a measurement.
{"formula": "TaW", "space_group": "Cm", "property": "relaxed structure and formation energy", "method": {"name": "r²SCAN", "program": "dft", "known_error": "On alloys and other crystals with few anions or none in our tests, it missed measured formation enthalpies by 0.05 eV per atom and volumes by 1.5% on average. Its competing phases and elements may have used one too. Put on one zero, their energies agreed within 0.13 meV per atom in nine of ten, but about one magnetic run in fifty ended in another state."}, "notes": ["A learned potential took the relaxation's first steps, and DFT finished it. No distortion of lower symmetry was looked for, except any that an order of spins or orbitals brings, so the crystal may be unstable against one.", "The values with spin–orbit coupling rest on a further run, with no atom moved. All the others leave it out.", "The hull is built from a list of measured and predicted phases of these elements, in the same method. Most of those were relaxed by a learned potential and then loosely by DFT, which in a few left the potential's cell as it was.", "In our tests the cohesive energies of 22 transition metals missed by 0.4 eV per atom on average, and a compound carries its elements' errors in proportion.", "The states at the Fermi level are averaged over about 0.1 eV.", "A label such as Ta1 counts that element's sites, in the structure's order.", "The formation energy is relative to bcc Ta and bcc W."], "caution": "Some of these results are doubtful; see the notes after them.", "structure": {"cell": {"a": 10.266, "b": 3.217, "c": 6.451, "beta": 108.47}, "sites": [["Ta", "2a", 0, 0, 0], ["Ta", "2a", 0.0006, 0, 0.4938], ["Ta", "2a", 0.3249, 0, 0.659], ["W", "2a", 0.3265, 0, 0.1595], ["W", "2a", 0.6661, 0, 0.8334], ["W", "2a", 0.6676, 0, 0.3266]], "relaxed_in": "r²SCAN", "before_relaxation": {"source": "a calculated one from the Alexandria database", "space_group": "Cm", "cell": {"a": 10.315, "b": 3.229, "c": 6.477, "beta": 108.53}, "sites": [["Ta", "2a", 0, 0, 0], ["Ta", "2a", 0.0002, 0, 0.4941], ["Ta", "2a", 0.3257, 0, 0.6594], ["W", "2a", 0.3271, 0, 0.1598], ["W", "2a", 0.6661, 0, 0.8333], ["W", "2a", 0.667, 0, 0.327]]}}, "values": {"formation_energy_eV_per_atom": -0.094, "energy_above_hull_meV_per_atom": 13, "cohesive_energy_eV_per_atom": 8.06, "band_gap_eV": 0.0, "states_at_fermi_level_per_eV_per_atom": 0.69, "unenhanced_sommerfeld_coefficient_mJ_per_K2_per_mol_of_atoms": 1.63, "density_g_per_cm3": 17.98, "volume_Å3_per_atom": 16.84, "magnetic_order": "none", "formation_energy_with_spin_orbit_eV_per_atom": -0.091, "band_gap_with_spin_orbit_eV": 0.0, "states_at_fermi_level_with_spin_orbit_per_eV_per_atom": 0.67, "dimensions_of_bonding": 3, "is_polar": true, "nearest_neighbours_Å": {"W–W": 2.74, "Ta–W": 2.76}, "neighbours": {"Ta1": "8 W (6 at 2.77 to 2.83 and 2 at 3.18 to 3.25 Å) and 6 Ta at 2.86 to 3.27 Å", "Ta2": "7 W (6 at 2.80 to 2.83 and 1 at 3.24 Å) and 7 Ta at 2.86 to 3.27 Å", "Ta3": "7 W (4 at 2.76 to 2.77 and 3 at 3.22 to 3.32 Å) and 7 Ta (4 at 2.86, 1 at 3.16 and 2 at 3.22 Å)", "W1": "7 W (4 at 2.74, 2 at 3.22 and 1 at 3.32 Å) and 7 Ta (4 at 2.83 and 3 at 3.18 to 3.23 Å)", "W2": "6 W (2 at 2.74 and 4 at 3.18 to 3.27 Å) and 8 Ta (6 at 2.77 to 2.81 and 2 at 3.25 to 3.32 Å)", "W3": "7 W (2 at 2.74 and 5 at 3.18 to 3.32 Å) and 7 Ta (6 at 2.76 to 2.80 and 1 at 3.24 Å)"}, "lowest_mixture_of_other_formulas": [{"formula": "Ta4W5", "space_group": "P-3m1", "share_of_atoms": 0.75, "formation_energy_eV_per_atom": -0.113, "structure_is_by_analogy": true}, {"formula": "Ta2W", "space_group": "I4/mmm", "share_of_atoms": 0.25, "formation_energy_eV_per_atom": -0.079, "structure_is_from": "Alexandria"}], "energy_above_that_mixture_meV_per_atom": 11}, "notes_on_the_results": {"notes": ["The crystal lies 13 meV per atom above another structure of this formula, one from OQMD in space group Imma. That structure has a formation energy of −0.107 eV per atom and 16.8 Å³ per atom, and is listed with 4 atoms in its primitive cell. On its own mesh of k-points, that structure's gap is zero in r²SCAN.", "No lower state came from starting with parallel or opposed spins."]}, "run_times": {"relaxation_and_ground_state": ["The learned potential PET-MAD, first guess at the structure, which DFT may not use (6 atoms): 12 s on 4 vCPUs (Intel Xeon).", "r²SCAN single point, 9 runs (6 atoms): from 11 s (392 k-points, light settings) to 31 s (972 k-points) on 4 vCPUs (AMD EPYC), summing to 2.8 min.", "r²SCAN single point, 4 runs (12 atoms, spin-polarised, light settings): from 12 s (216 k-points) to 31 s (240 k-points) on 16 vCPUs (AMD EPYC), summing to 84 s.", "r²SCAN relaxation, 2 runs (6 atoms): 8 s (432 k-points, 7 steps) and 21 s (972 k-points, 5 steps) on 16 vCPUs (AMD EPYC).", "r²SCAN single point with band energies (6 atoms, 480 k-points, bands at 586 k-points): 15 s on 16 vCPUs (AMD EPYC).", "r²SCAN single point with density of states (6 atoms, 225 k-points, 1,800-point k-mesh for the density of states): 9 s on 16 vCPUs (AMD EPYC).", "r²SCAN+SOC single point with density of states (6 atoms, 225 k-points, 1,800-point k-mesh for the density of states): 34 s on 16 vCPUs (AMD EPYC).", "Together these used 57 vCPU-minutes."]}}